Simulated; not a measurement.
{"formula": "LaCrO3", "space_group": "Pnma", "property": "electric field gradients and quadrupole couplings", "method": {"name": "r²SCAN+U (U = 1 eV on Cr)", "program": "dft", "known_error": "In our tests on 74 crystals, none a known magnet or with a U, 83 quadrupole couplings lay typically 10% from the measured ones, but small ones can be far off, and in four salts with nearly degenerate d orbitals Fe's Mössbauer splittings were mostly 1.6 to 3 times too large."}, "notes": ["The gradients are for atoms at rest. Vzz is the tensor's principal value of largest size. A coupling is the size of eQVzz/h, for the isotope's tabulated quadrupole moment Q (Stone, IAEA, INDC(NDS)-0833, 2021). A site's number counts its element's sites in the structure's order.", "The gradients are those of the magnetic state, whose order, uneven filling of the orbitals or slight distortion can give a site a gradient or an asymmetry that the structure's symmetry forbids. Where it makes a site's atoms differ, the largest is given. An NQR line leaves out the hyperfine field of that order, which would split it.", "The remaining notes are on the crystal's structure and ground state.", "In our tests on oxides, the gap in r²SCAN with a U missed measured ones by 0.5 eV on average, and was about as often too wide as too narrow.", "r²SCAN+U can choose the wrong magnetic order, or give one to a crystal that really has none."], "structure": {"cell": {"a": 5.498, "b": 7.775, "c": 5.518}, "sites": [["La", "4c", 0.024, 0.25, 0.4949], ["Cr", "4a", 0, 0, 0], ["O", "4c", 0.4903, 0.25, 0.5688], ["O", "8d", 0.2222, 0.5367, 0.7225]], "relaxed_in": "r²SCAN+U (U = 1 eV on Cr)", "starting_structure": "a measured one from the Crystallography Open Database"}, "values": {"sites": {"La": {"Vzz_1e21_V_per_m2": -10.5, "asymmetry": 0.32, "Vzz_axis": "at 38° to its shortest bond (to O)", "isotope": "139La", "quadrupole_coupling_size_MHz": 52.2, "highest_NQR_line_MHz": 11.1}, "Cr": {"Vzz_1e21_V_per_m2": -0.191, "asymmetry": 0.22, "isotope": "53Cr", "quadrupole_coupling_size_MHz": 0.693, "highest_NQR_line_MHz": 0.349}, "O1": {"Vzz_1e21_V_per_m2": 4.68, "asymmetry": 0.21, "isotope": "17O", "quadrupole_coupling_size_MHz": 2.89, "highest_NQR_line_MHz": 0.861}, "O2": {"Vzz_1e21_V_per_m2": 4.6, "asymmetry": 0.27, "isotope": "17O", "quadrupole_coupling_size_MHz": 2.85, "highest_NQR_line_MHz": 0.843}}}, "ground_state": {"method": "r²SCAN+U", "program": "dft", "energy_above_hull_meV_per_atom": 0, "magnetic_order": "antiferromagnetic"}, "run_times": {"this_property": ["r²SCAN+U single point with electric field gradients (20 atoms, 150 k-points, spin-polarised): 25 s on 16 vCPUs (AMD EPYC)."]}}